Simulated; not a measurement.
{"formula": "C15HF11N2O2", "space_group": "Cmc2_1", "property": "relaxed structure and formation energy", "method": {"name": "r²SCAN+rVV10", "program": "dft", "known_error": "On molecular and organic crystals with hydrogen in our tests, none with a Hubbard U, it put 14 formation energies 0.1 eV per atom below their measured enthalpies, and made volumes 5% too small, on average. Its competing phases and elements may have used any of our builds. Put on one zero, their energies agreed within 0.13 meV per atom in nine of ten, but about one magnetic run in fifty ended in another state."}, "notes": ["A learned potential took the relaxation's first steps, and DFT finished it. No distortion of lower symmetry was looked for, except any that an order of spins or orbitals brings, so the crystal may be unstable against one.", "The hull is built from a list of measured and predicted phases of these elements, in the same method. Most of those were relaxed by a learned potential and then loosely by DFT, which in a few left the potential's cell as it was.", "The cohesive energy is relative to free atoms, and not to free molecules.", "An organic compound can lie far above the hull and still keep, since its bonds change only over high barriers.", "The groups are judged by their atoms' distances, and leave out bonds to metals.", "A label such as C1 counts that element's sites, in the structure's order.", "The formation energy is relative to graphite, H₂ molecules, O₂ molecules, N₂ molecules and F₂ molecules.", "Our list of phases has no other structure of this formula, so none was compared.", "In a crystal of molecules, the gap in r²SCAN+rVV10 was typically 35 to 45% narrower than by G₀W₀ in our tests."], "structure": {"cell": {"a": 25.807, "b": 9.345, "c": 5.96}, "sites": [["C", "4a", 0, 0.2278, 0], ["C", "8b", 0.0296, 0.2467, 0.3697], ["C", "8b", 0.0951, 0.2446, 0.0712], ["C", "8b", 0.115, 0.3522, 0.9355], ["C", "8b", 0.1274, 0.1325, 0.1334], ["C", "8b", 0.1661, 0.3482, 0.8639], ["C", "8b", 0.1785, 0.1278, 0.0648], ["C", "8b", 0.1979, 0.2366, 0.931], ["H", "4a", 0, 0.2982, 0.8546], ["O", "8b", 0.0575, 0.2504, 0.5319], ["N", "8b", 0.0436, 0.2478, 0.1474], ["F", "4a", 0, 0.0893, 0.9184], ["F", "8b", 0.0853, 0.4619, 0.8757], ["F", "8b", 0.108, 0.0241, 0.2501], ["F", "8b", 0.185, 0.4534, 0.7379], ["F", "8b", 0.2083, 0.0167, 0.1183], ["F", "8b", 0.2472, 0.233, 0.8664]], "relaxed_in": "r²SCAN+rVV10", "before_relaxation": {"source": "a measured one from the Crystallography Open Database", "space_group": "Cmc2_1", "cell": {"a": 25.917, "b": 9.789, "c": 6.04}, "sites": [["C", "4a", 0, 0.2252, 0], ["C", "8b", 0.0298, 0.2502, 0.3665], ["C", "8b", 0.0953, 0.2437, 0.0707], ["C", "8b", 0.1155, 0.3488, 0.946], ["C", "8b", 0.1266, 0.1331, 0.1186], ["C", "8b", 0.1656, 0.3451, 0.8686], ["C", "8b", 0.1773, 0.1288, 0.047], ["C", "8b", 0.1964, 0.2361, 0.924], ["H", "4a", 0, 0.2914, 0.874], ["O", "8b", 0.0574, 0.2566, 0.5257], ["N", "8b", 0.0435, 0.2465, 0.1464], ["F", "4a", 0, 0.0922, 0.9272], ["F", "8b", 0.0854, 0.4572, 0.8968], ["F", "8b", 0.1075, 0.0274, 0.2312], ["F", "8b", 0.1845, 0.4489, 0.7523], ["F", "8b", 0.2066, 0.0203, 0.0913], ["F", "8b", 0.2452, 0.2316, 0.853]]}}, "values": {"formation_energy_eV_per_atom": -0.763, "energy_above_hull_meV_per_atom": 305, "cohesive_energy_eV_per_atom": 5.38, "band_gap_eV": 3.38, "gap_is_direct": true, "least_direct_gap_eV": 3.38, "density_g_per_cm3": 2.08, "volume_Å3_per_atom": 11.59, "magnetic_order": "none", "covalent_groups_of_non_metals_per_formula_unit": {"C15HF11N2O2": 1}, "dimensions_of_bonding": 0, "is_polar": true, "nearest_neighbours_Å": {"C–H": 1.09, "C–O": 1.2, "C–F": 1.33, "C–N": 1.37, "C–C": 1.38}, "neighbours": {"C1": "1 H at 1.09 Å, 1 F at 1.38 Å and 2 N at 1.44 Å", "C2": "1 O at 1.20 Å, 1 N at 1.37 Å and 1 C at 1.53 Å", "C3": "2 C at 1.39 Å and 1 N at 1.40 Å", "C4, C5, C6, C7 and C8": "1 F at 1.33 Å and 2 C at 1.38 to 1.39 Å", "H": "1 C at 1.09 Å", "O": "1 C at 1.20 Å", "N": "3 C (1 at 1.37, 1 at 1.40 and 1 at 1.44 Å)", "F1, F2, F3, F4, F5 and F6": "1 C at 1.33 to 1.38 Å"}, "lowest_mixture_of_other_formulas": [{"formula": "CF4", "space_group": "C2/c", "share_of_atoms": 0.42, "formation_energy_eV_per_atom": -2.036, "structure_is_from": "the Materials Project"}, {"formula": "C", "share_of_atoms": 0.367}, {"formula": "CO2", "space_group": "Pa-3", "share_of_atoms": 0.097, "formation_energy_eV_per_atom": -1.384, "structure_is_from": "the Materials Project"}, {"formula": "N2", "space_group": "P4_2/mnm", "share_of_atoms": 0.06, "formation_energy_eV_per_atom": -0.047, "structure_is_from": "the Materials Project"}, {"formula": "NH4(HF)3F", "space_group": "R3c", "share_of_atoms": 0.055, "formation_energy_eV_per_atom": -1.365, "structure_is_from": "the Materials Project"}], "energy_above_that_mixture_meV_per_atom": 305}, "measured": ["Measured at 173 K: a = 25.917 Å, b = 9.789 Å and c = 6.040 Å (Hobbs et al., New Journal of Chemistry, 2010; COD 7053435). The relaxed volume is 6.2% smaller. In the measured cell, the relaxed fractional coordinates put every atom within 0.16 Å of its measured place."], "notes_on_the_results": {"notes": ["Its volume ends 6% smaller than in the measured structure from which it began. The calculation leaves out thermal and zero-point expansion.", "The strongest bonds, judged by their lengths, form separate C₁₅HO₂N₂F₁₁ groups, and the shortest contact between those is H–O at 2.47 Å. Between atoms other than H it is C–F at 2.76 Å.", "No moments survive from a start with parallel spins.", "The band gap is direct, at the zone-boundary point k = (1, 0, 0). The conduction bands are as low at the zone-boundary point k = (0.5, 0.5, 0), to within 0.01 eV. Here k is in the reciprocal axes of the conventional cell."]}, "run_times": {"relaxation_and_ground_state": ["The learned potential PET-MAD, first guess at the structure, which DFT may not use (62 atoms): 31 s on 4 vCPUs (AMD EPYC).", "r²SCAN+rVV10 single point (62 atoms, 12 k-points, spin-polarised): 24 s on 16 vCPUs (Intel Xeon).", "r²SCAN+rVV10 relaxation, 2 runs (62 atoms): 30 s (60 k-points, 2 steps) and 56 s (12 k-points, 12 steps) on 16 vCPUs (Intel Xeon).", "r²SCAN+rVV10 single point with band energies, 2 runs (62 atoms, 12 k-points): 63 s (bands at 37 k-points) and 80 s (bands at 59 k-points) on 16 vCPUs (Intel Xeon).", "Together these used 70 vCPU-minutes."]}}